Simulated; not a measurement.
{"formula": "Pr5O4(TeO3)2Br3", "space_group": "C2/m", "property": "refractive index and optical absorption", "method": {"name": "r²SCAN by independent particles, moved to HSE06's gap, without excitons, local fields, phonons or spin–orbit coupling", "program": "our DFT code", "known_error": "We have no test with 4f electrons held in the core, and in our tests on 54 other crystals with direct gaps over 1.2 eV, it missed the refractive index measured below the gap by 3% on average."}, "notes": ["If p, d or f levels of Te form a band edge, spin–orbit coupling mixes them, which can brighten a weak or forbidden transition, though not one that parity forbids, and can shrink the spread between polarisations. The 4f electrons of Pr are held in the core, so every transition from or to them is missing, and the real crystal can absorb light below these onsets.", "Coordinates of k are in the reciprocal axes of the conventional cell.", "The remaining notes are on the crystal's structure and ground state.", "Pr is calculated as trivalent, with its 4f electrons held in the core, so their moment and levels are left out. Its PAW file is pslibrary's, regenerated with an added f projector that was set by agreement with VASP.", "Pr's filled 4f level can really lie above the anions' bands, and narrow the gap greatly.", "The gap in r²SCAN is usually too narrow, unless a real 4f level lies inside it.", "The ground state's values with spin–orbit coupling are our DFT code's without it, plus the changes that VASP finds in r²SCAN, since our DFT code can't add it with our PAW files that hold 4f electrons in the core."], "values": {"refractive_index_at_long_wavelengths": 2.0, "electronic_permittivity": 4.0, "refractive_index_at_589_nm": 2.05, "refractive_index_at_589_nm_by_polarisation": {"at 25° from c": 2.0, "along b": 2.06, "at 22° from a": 2.09}, "birefringence_at_long_wavelengths": 0.088, "birefringence_at_589_nm": 0.097, "abbe_number": 29, "onset_of_direct_absorption_at_1_per_μm_eV": 4.72, "onset_above_band_gap_eV": 0.01, "onset_of_direct_absorption_at_10_per_μm_eV": 4.82, "direct_absorption_at_589_nm_per_μm": 0, "efficiency_of_an_ideal_solar_cell_0.5_μm_thick_by_direct_absorption_percent": 0.0}, "structure": {"cell": {"a": 12.98, "b": 5.72, "c": 10.474, "beta": 92.93}, "sites": [["Pr", "2a", 0, 0, 0], ["Pr", "4i", 0.2948, 0, 0.103], ["Pr", "4i", 0.3899, 0, 0.7721], ["Te", "4i", 0.0761, 0, 0.6831], ["Br", "2d", 0, 0.5, 0.5], ["Br", "4i", 0.1794, 0, 0.3638], ["O", "4i", 0.2125, 0, 0.7403], ["O", "8j", 0.0425, 0.2402, 0.7995], ["O", "8j", 0.1477, 0.2525, 0.0573]], "relaxed_in": "r²SCAN", "starting_structure": "a guess, made by putting other elements into another crystal's structure, and relaxing or resizing it with learned potentials"}, "ground_state": {"method": "r²SCAN", "program": "our DFT code", "energy_above_hull_meV_per_atom": 0, "magnetic_order_without_4f_moments": "none"}, "notes_on_the_results": {"notes": ["Every transition is moved up by 0.75 eV, which makes the least direct gap 4.72 eV, as in HSE06. That is also its band gap, to within 0.02 eV.", "The transition across r²SCAN's least direct gap, at the zone-boundary point k = (0.5, 0.5, −0.5), is weak: its Kane energy 2|p|²/m is 0.13 eV, as a mean over polarisations. The first transition at that point whose mean Kane energy is 1 eV or more lies 0.05 eV higher.", "Some polarisation reaches 1 per μm at 4.72 eV, and at 5.04 eV all of them do, a spread of 0.31 eV. The first polarisation lies along b and the last at 43° from c, 90° apart.", "Up to 12 eV, the mean ε₂, smoothed by 0.1 eV, has peaks of 3.7 at 5.9 eV, 5.9 at 8.3 eV and 5.8 at 9.5 eV.", "The onsets share the error of HSE06's gap. In our tests on crystals other than halides to which it gave 4 to 6 eV, HSE06 missed 14 measured band gaps by 0.4 eV on average, nearly always too narrow, and 28 edges of absorption by as much, either way."]}, "run_times": {"this_property": ["Our DFT code, HSE06 single point with band energies (20 atoms, 24 k-points, bands at 5 k-points): 7.0 min on 16 vCPUs (Intel Xeon).", "Our DFT code, r²SCAN single point with independent-particle optics (20 atoms, 48 k-points, 24-point k-mesh for the optics, 185 bands, k·p interpolation between the k-points): 2.8 min on 4 vCPUs (Intel Xeon).", "Our DFT code, r²SCAN single point with independent-particle optics (20 atoms, 48 k-points, 1 k-point for the optics, 66 empty bands): 57 s on 4 vCPUs (Intel Xeon).", "Together these used 2.1 vCPU-hours."]}}